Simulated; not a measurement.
{"formula": "C13H10AgF3N4O3S", "space_group": "P-1", "property": "relaxed structure and formation energy", "method": {"name": "r²SCAN+rVV10", "program": "dft", "known_error": "On molecular and organic crystals with hydrogen in our tests, none with a Hubbard U, it put 14 formation energies 0.1 eV per atom below their measured enthalpies, and made volumes 5% too small, on average. Its competing phases and elements may have used any of our builds. Put on one zero, their energies agreed within 0.13 meV per atom in nine of ten, but about one magnetic run in fifty ended in another state."}, "notes": ["The hull is built from a list of measured and predicted phases of these elements, in the same method. Most of those were relaxed by a learned potential and then loosely by DFT, which in a few left the potential's cell as it was.", "In our tests the cohesive energies of 22 transition metals missed by 0.4 eV per atom on average, and a compound carries its elements' errors in proportion.", "The formation energy leaves out zero-point energy, which matters with so much hydrogen.", "An organic compound can lie far above the hull and still keep, since its bonds change only over high barriers.", "The groups are judged by their atoms' distances, and leave out bonds to metals.", "A label such as C1 counts that element's sites, in the structure's order.", "The formation energy is relative to fcc Ag, graphite, O₂ molecules, N₂ molecules, H₂ molecules, orthorhombic S₈ and F₂ molecules.", "Our list of phases has no other structure of this formula, so none was compared.", "r²SCAN+rVV10 puts Cu's and Ag's filled d levels too high, so such a compound's gap is typically 0.6 to 1.1 eV too narrow, and can close."], "structure": {"cell": {"a": 8.777, "b": 8.766, "c": 10.68, "alpha": 74.89, "beta": 71.03, "gamma": 84.09}, "sites": [["Ag", "2i", 0.1224, 0.1282, 0.4437], ["C", "2i", 0.0563, 0.3754, 0.7661], ["C", "2i", 0.0918, 0.5449, 0.2237], ["C", "2i", 0.1086, 0.6507, 0.4042], ["C", "2i", 0.1134, 0.284, 0.6718], ["C", "2i", 0.1589, 0.451, 0.1236], ["C", "2i", 0.1744, 0.559, 0.312], ["C", "2i", 0.1904, 0.9964, 0.1898], ["C", "2i", 0.2696, 0.9095, 0.0956], ["C", "2i", 0.3951, 0.947, 0.2881], ["C", "2i", 0.4167, 0.6801, 0.6418], ["C", "2i", 0.4182, 0.8371, 0.0994], ["C", "2i", 0.4823, 0.8595, 0.197], ["C", "2i", 0.5003, 0.2575, 0.9973], ["O", "2i", 0.1164, 0.7575, 0.6652], ["O", "2i", 0.2213, 0.7926, 0.8415], ["O", "2i", 0.3059, 0.969, 0.612], ["N", "2i", 0.0325, 0.2704, 0.5881], ["N", "2i", 0.2501, 0.0127, 0.2863], ["N", "2i", 0.3053, 0.4001, 0.1037], ["N", "2i", 0.3569, 0.3141, 0.0055], ["H", "2i", 0.0754, 0.0548, 0.1897], ["H", "2i", 0.1262, 0.3833, 0.8312], ["H", "2i", 0.0838, 0.4261, 0.0676], ["H", "2i", 0.1679, 0.6638, 0.4752], ["H", "2i", 0.2259, 0.2173, 0.6619], ["H", "2i", 0.2176, 0.8973, 0.0196], ["H", "2i", 0.2891, 0.4985, 0.3072], ["H", "2i", 0.4019, 0.1923, 0.7981], ["H", "2i", 0.4403, 0.9655, 0.3659], ["H", "2i", 0.4361, 0.7221, 0.9363], ["S", "2i", 0.2457, 0.8154, 0.697], ["F", "2i", 0.3935, 0.5345, 0.7234], ["F", "2i", 0.438, 0.6689, 0.5141], ["F", "2i", 0.4464, 0.2665, 0.3565]], "relaxed_in": "r²SCAN+rVV10", "before_relaxation": {"source": "a measured one from the Crystallography Open Database", "space_group": "P-1", "cell": {"a": 8.961, "b": 8.982, "c": 10.804, "alpha": 75.99, "beta": 71.09, "gamma": 83.3}, "sites": [["Ag", "2i", 0.1317, 0.1321, 0.4392], ["C", "2i", 0.0486, 0.3642, 0.7724], ["C", "2i", 0.0943, 0.5528, 0.221], ["C", "2i", 0.1024, 0.6503, 0.4058], ["C", "2i", 0.1086, 0.2762, 0.6767], ["C", "2i", 0.1636, 0.4599, 0.1199], ["C", "2i", 0.1703, 0.5618, 0.3132], ["C", "2i", 0.1985, 0.9932, 0.1896], ["C", "2i", 0.2762, 0.9073, 0.0958], ["C", "2i", 0.3999, 0.9437, 0.2862], ["C", "2i", 0.4008, 0.6783, 0.6474], ["C", "2i", 0.4229, 0.835, 0.0988], ["C", "2i", 0.4852, 0.8567, 0.1959], ["C", "2i", 0.495, 0.2582, 0.999], ["O", "2i", 0.1101, 0.763, 0.67], ["O", "2i", 0.2174, 0.798, 0.8395], ["O", "2i", 0.2983, 0.9596, 0.6157], ["N", "2i", 0.0349, 0.2675, 0.5883], ["N", "2i", 0.2574, 0.011, 0.2851], ["N", "2i", 0.302, 0.3996, 0.1078], ["N", "2i", 0.3549, 0.3152, 0.0065], ["H", "2i", 0.0993, 0.0419, 0.1868], ["H", "2i", 0.1042, 0.3679, 0.8329], ["H", "2i", 0.1059, 0.4449, 0.0644], ["H", "2i", 0.1545, 0.654, 0.4689], ["H", "2i", 0.2058, 0.2197, 0.6734], ["H", "2i", 0.231, 0.8972, 0.03], ["H", "2i", 0.268, 0.5071, 0.3118], ["H", "2i", 0.4145, 0.1882, 0.8005], ["H", "2i", 0.4432, 0.957, 0.3521], ["H", "2i", 0.4538, 0.7232, 0.942], ["S", "2i", 0.2377, 0.8146, 0.7008], ["F", "2i", 0.3779, 0.5395, 0.7244], ["F", "2i", 0.4234, 0.6663, 0.5225], ["F", "2i", 0.4642, 0.2776, 0.3486]]}}, "values": {"formation_energy_eV_per_atom": -0.304, "energy_above_hull_meV_per_atom": 340, "cohesive_energy_eV_per_atom": 4.88, "band_gap_eV": 1.58, "gap_is_direct": false, "least_direct_gap_eV": 1.59, "density_g_per_cm3": 2.07, "volume_Å3_per_atom": 10.72, "magnetic_order": "none", "covalent_groups_of_non_metals_per_formula_unit": {"C12H10N4": 1, "CF3O3S": 1}, "dimensions_of_bonding": 1, "is_polar": false, "nearest_neighbours_Å": {"C–H": 1.08, "C–N": 1.28, "C–F": 1.34, "C–C": 1.38, "O–S": 1.45, "Ag–N": 2.13}, "neighbours": {"Ag": "2 N at 2.13 and 2.14 Å (169° apart), 2 O at 2.70 and 2.81 Å and 1 Ag at 3.00 Å [AgN₂O₂, with angles of 86 to 169°]", "C1, C6, C8 and C12": "1 H at 1.08 Å and 2 C at 1.38 to 1.40 Å (C–C–C 119°)", "C2 and C11": "3 C at 1.40 to 1.46 Å", "C3, C4, C5, C7, C9 and C13": "1 H at 1.08 to 1.09 Å, 1 N at 1.28 to 1.35 Å and 1 C at 1.38 to 1.46 Å (N–C–C 119 to 122°)", "C10": "3 F at 1.34 Å and 1 S at 1.85 Å", "O1 and O3": "1 S at 1.45 to 1.46 Å and 1 Ag at 2.70 to 2.81 Å (S–O–Ag 115 to 139°)", "O2": "1 S at 1.45 Å", "N1 and N2": "2 C at 1.34 to 1.35 Å (119° apart) and 1 Ag at 2.13 to 2.14 Å", "N3 and N4": "1 C at 1.28 to 1.29 Å and 1 N at 1.38 Å (C–N–N 111 to 114°)", "H1, H2, H3, H4, H5, H6, H7, H8, H9 and H10": "1 C at 1.08 to 1.09 Å", "S": "3 O (2 at 1.45 and 1 at 1.46 Å) and 1 C at 1.85 Å", "F1, F2 and F3": "1 C at 1.34 Å"}, "shortest_distances_of_other_pairs_Å": {"Ag–F": 2.97, "Ag–C": 3.0}, "lowest_mixture_of_other_formulas": [{"formula": "NH4HF2", "space_group": "Pmna", "share_of_atoms": 0.343, "formation_energy_eV_per_atom": -1.183, "structure_is_from": "the Materials Project"}, {"formula": "C", "share_of_atoms": 0.293}, {"formula": "C3H3O3N3", "space_group": "C2/c", "share_of_atoms": 0.286, "formation_energy_eV_per_atom": -0.711, "structure_is_from": "the Materials Project"}, {"formula": "AgS2", "space_group": "Pa-3", "share_of_atoms": 0.029, "formation_energy_eV_per_atom": -0.093, "structure_is_by_analogy": true}, {"formula": "Ag2S", "space_group": "P2_1/c", "share_of_atoms": 0.029, "formation_energy_eV_per_atom": -0.107, "structure_is_from": "the Materials Project"}, {"formula": "CO2", "space_group": "Pa-3", "share_of_atoms": 0.021, "formation_energy_eV_per_atom": -1.384, "structure_is_from": "the Materials Project"}], "energy_above_that_mixture_meV_per_atom": 340}, "measured": ["Measured at 98 K: a = 8.961 Å, b = 8.982 Å, c = 10.804 Å, α = 75.99°, β = 71.09° and γ = 83.30° (Broker and Tiekink, Acta Crystallographica E, 2007; COD 2215500). The relaxed volume is 6.0% smaller. In the measured cell, the relaxed fractional coordinates put every atom but H within 0.19 Å of its measured place, and every H within 0.27 Å. A measured place of H is often rough, above all where it was found with X-rays, which hardly see H and put it too near the atom that it is bonded to."], "notes_on_the_results": {"notes": ["DFT reaches this structure both by itself and after a learned potential has taken the relaxation's first steps. No distortion of lower symmetry was looked for, except any that an order of spins or orbitals brings, so the crystal may be unstable against one.", "Its volume ends 6% smaller than in the measured structure from which it began. The calculation leaves out thermal and zero-point expansion.", "Through its 2 O and 2 N, Ag shares corners with 2 S. Through its 3 O, S shares corners with 2 Ag. That count leaves out C and F.", "The strongest bonds, judged by their lengths, form chains and separate CF₃SO₃ groups, and the shortest contact between those is O–H at 2.28 Å. Between atoms other than H it is Ag–O at 2.70 Å.", "No moments survive from a start with parallel spins.", "The band gap is indirect, from the zone-boundary point k = (0.5, 0.5, 0.5) to the zone-boundary point k = (0, 0.5, 0.5). The least direct gap lies at the zone-boundary point k = (0, 0.5, 0.5). Here k is in the reciprocal axes of the conventional cell."]}, "run_times": {"relaxation_and_ground_state": ["The learned potential PET-MAD, first guess at the structure, which DFT may not use (70 atoms): 61 s on 4 vCPUs (AMD EPYC).", "r²SCAN+rVV10 single point, 2 runs (70 atoms, 18 k-points, spin-polarised): 31 to 35 s each on 16 vCPUs.", "r²SCAN+rVV10 relaxation, 5 runs (70 atoms): from 21 s (18 k-points, 2 steps) to 88 s (18 k-points, 17 steps) on 16 vCPUs (AMD EPYC), summing to 3.9 min.", "r²SCAN+rVV10 single point with band energies, 3 runs (70 atoms, 18 k-points): from 11 s (bands at 15 k-points) to 57 s (bands at 87 k-points) on 16 vCPUs (AMD EPYC), summing to 1.8 min.", "Together these used 1.9 vCPU-hours."]}}